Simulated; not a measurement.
{"series": "Ions by the loss of Me from GaHₙMe, in the gas", "what_changes": "the number of H ligands, n", "about": "These values are gathered from the members' own records, and the series may have further members that aren't given here. A pair of members is compared in the methods that have both. The methods disagree on it if two put it in opposite orders, each by more than any stated margin, and it's otherwise too close to tell if one is within that margin. Signs are counted likewise. A percentage is null where the mean size is within the margin. Agreement between methods doesn't show that they're right.", "quantities": [{"quantity": "the threshold at 0 K of dissociative attachment, with the electron on what is lost, in eV", "methods_and_checks": ["A threshold is the least energy that an electron has to bring for the parts at rest, with no barrier or resonance calculated, and a negative one means that the step gives out energy. Single points in PySCF, in a triple-zeta basis with diffuse functions (quadruple zeta for CCSD(T)), on ωB97X-D3(BJ) structures, with a shared spin–orbit shift and, unless the value is vertical, zero-point energy. A member may never have been made. Each ion has the lowest form that any start reached. Other isomers weren't searched for, and may lie lower. Thresholds of attachment aren't checked against measurements."], "members": [{"member": "e⁻ + GaMe → Ga + CH3⁻", "ωB97M-V": 2.62, "PBE0-D3(BJ)": 2.68, "r²SCAN-D4": 2.62, "B2GP-PLYP-D3(BJ)": 2.68, "CCSD(T)": 2.61}, {"member": "e⁻ + GaHMe → GaH + CH3⁻", "ωB97M-V": 1.38, "PBE0-D3(BJ)": 1.6, "r²SCAN-D4": 1.64, "B2GP-PLYP-D3(BJ)": 1.51, "CCSD(T)": 1.36}, {"member": "e⁻ + GaH2Me → GaH2 + CH3⁻", "ωB97M-V": 3.17, "PBE0-D3(BJ)": 3.2, "r²SCAN-D4": 3.11, "B2GP-PLYP-D3(BJ)": 3.23, "CCSD(T)": 3.18}], "agreement": {"margin": 0.05, "all methods": {"on_each_member's_sign": {"agree": 3, "disagree": 0}, "on_each_pair's_order": {"agree": 3, "disagree": 0}}, "PBE0-D3(BJ) against ωB97M-V": {"on_each_member's_sign": {"agree": 3, "disagree": 0}, "on_each_pair's_order": {"agree": 3, "disagree": 0}, "mean_difference": 0.103, "mean_absolute_difference_as_percent_of_the_mean_size": 4.3, "mean_absolute_difference_in_changes_between_members_as_percent_of_their_mean_size": 10.6}, "r²SCAN-D4 against ωB97M-V": {"on_each_member's_sign": {"agree": 3, "disagree": 0}, "on_each_pair's_order": {"agree": 3, "disagree": 0}, "mean_difference": 0.0667, "mean_absolute_difference_as_percent_of_the_mean_size": 4.5, "mean_absolute_difference_in_changes_between_members_as_percent_of_their_mean_size": 17.9}, "B2GP-PLYP-D3(BJ) against ωB97M-V": {"on_each_member's_sign": {"agree": 3, "disagree": 0}, "on_each_pair's_order": {"agree": 3, "disagree": 0}, "mean_difference": 0.0833, "mean_absolute_difference_as_percent_of_the_mean_size": 3.5, "mean_absolute_difference_in_changes_between_members_as_percent_of_their_mean_size": 3.9}, "CCSD(T) against ωB97M-V": {"on_each_member's_sign": {"agree": 3, "disagree": 0}, "on_each_pair's_order": {"agree": 3, "disagree": 0}, "mean_difference": -0.00667, "mean_absolute_difference_as_percent_of_the_mean_size": 0.6, "mean_absolute_difference_in_changes_between_members_as_percent_of_their_mean_size": 1.7}}}, {"quantity": "the threshold at 0 K of dissociative ionisation, in eV", "methods_and_checks": ["A threshold is the least energy that an electron has to bring for the parts at rest, with no barrier or resonance calculated, and a negative one means that the step gives out energy. Single points in PySCF, in a triple-zeta basis with diffuse functions (quadruple zeta for CCSD(T)), on ωB97X-D3(BJ) structures, with a shared spin–orbit shift and, unless the value is vertical, zero-point energy. A member may never have been made. Each ion has the lowest form that any start reached. Other isomers weren't searched for, and may lie lower. The check that follows covers only the members that are marked as within it. On 16 measured thresholds of dissociative ionisation (of halomethanes, three hydrides and three carbonyls), ωB97M-V is off by a mean of 0.25 eV (2.1%), which passes the limit of 3% that was set beforehand, as do its trends."], "members": [{"member": "e⁻ + GaMe → Ga⁺ + CH3 + 2 e⁻", "ωB97M-V": 8.59, "PBE0-D3(BJ)": 8.64, "r²SCAN-D4": 8.66, "B2GP-PLYP-D3(BJ)": 8.58, "CCSD(T)": 8.64}, {"member": "e⁻ + GaHMe → GaH⁺ + CH3 + 2 e⁻", "ωB97M-V": 9.88, "PBE0-D3(BJ)": 9.88, "r²SCAN-D4": 9.85, "B2GP-PLYP-D3(BJ)": 9.81, "CCSD(T)": 9.91}, {"member": "e⁻ + GaH2Me → GaH2⁺ + CH3 + 2 e⁻", "ωB97M-V": 10.18, "PBE0-D3(BJ)": 10.17, "r²SCAN-D4": 10.14, "B2GP-PLYP-D3(BJ)": 10.13, "CCSD(T)": 10.24}], "agreement": {"margin": 0.05, "all methods": {"on_each_member's_sign": {"agree": 3, "disagree": 0}, "on_each_pair's_order": {"agree": 3, "disagree": 0}}, "PBE0-D3(BJ) against ωB97M-V": {"on_each_member's_sign": {"agree": 3, "disagree": 0}, "on_each_pair's_order": {"agree": 3, "disagree": 0}, "mean_difference": 0.0133, "mean_absolute_difference_as_percent_of_the_mean_size": 0.2, "mean_absolute_difference_in_changes_between_members_as_percent_of_their_mean_size": 3.8}, "r²SCAN-D4 against ωB97M-V": {"on_each_member's_sign": {"agree": 3, "disagree": 0}, "on_each_pair's_order": {"agree": 3, "disagree": 0}, "mean_difference": 0.0, "mean_absolute_difference_as_percent_of_the_mean_size": 0.5, "mean_absolute_difference_in_changes_between_members_as_percent_of_their_mean_size": 6.9}, "B2GP-PLYP-D3(BJ) against ωB97M-V": {"on_each_member's_sign": {"agree": 3, "disagree": 0}, "on_each_pair's_order": {"agree": 3, "disagree": 0}, "mean_difference": -0.0433, "mean_absolute_difference_as_percent_of_the_mean_size": 0.5, "mean_absolute_difference_in_changes_between_members_as_percent_of_their_mean_size": 3.8}, "CCSD(T) against ωB97M-V": {"on_each_member's_sign": {"agree": 3, "disagree": 0}, "on_each_pair's_order": {"agree": 3, "disagree": 0}, "mean_difference": 0.0467, "mean_absolute_difference_as_percent_of_the_mean_size": 0.5, "mean_absolute_difference_in_changes_between_members_as_percent_of_their_mean_size": 1.9}}}, {"quantity": "the threshold at 0 K of dissociative attachment, with the electron on what remains, in eV", "methods_and_checks": ["A threshold is the least energy that an electron has to bring for the parts at rest, with no barrier or resonance calculated, and a negative one means that the step gives out energy. Single points in PySCF, in a triple-zeta basis with diffuse functions (quadruple zeta for CCSD(T)), on ωB97X-D3(BJ) structures, with a shared spin–orbit shift and, unless the value is vertical, zero-point energy. A member may never have been made. Each ion has the lowest form that any start reached. Other isomers weren't searched for, and may lie lower. Thresholds of attachment aren't checked against measurements."], "members": [{"member": "e⁻ + GaMe → Ga⁻ + CH3", "note": "One determinant may give only part of the spin–orbit lowering of the free Ga⁻, so thresholds that produce it may be too high.", "ωB97M-V": 2.49, "PBE0-D3(BJ)": 2.27, "r²SCAN-D4": 2.07, "B2GP-PLYP-D3(BJ)": 2.46, "CCSD(T)": 2.41}, {"member": "e⁻ + GaHMe → GaH⁻ + CH3", "ωB97M-V": 1.38, "PBE0-D3(BJ)": 1.32, "r²SCAN-D4": 1.21, "B2GP-PLYP-D3(BJ)": 1.39, "CCSD(T)": 1.31}, {"member": "e⁻ + GaH2Me → GaH2⁻ + CH3", "ωB97M-V": 2.04, "PBE0-D3(BJ)": 2.01, "r²SCAN-D4": 1.88, "B2GP-PLYP-D3(BJ)": 2.11, "CCSD(T)": 2.05}], "agreement": {"margin": 0.05, "all methods": {"on_each_member's_sign": {"agree": 3, "disagree": 0}, "on_each_pair's_order": {"agree": 3, "disagree": 0}}, "PBE0-D3(BJ) against ωB97M-V": {"on_each_member's_sign": {"agree": 3, "disagree": 0}, "on_each_pair's_order": {"agree": 3, "disagree": 0}, "mean_difference": -0.103, "mean_absolute_difference_as_percent_of_the_mean_size": 5.2, "mean_absolute_difference_in_changes_between_members_as_percent_of_their_mean_size": 17.1}, "r²SCAN-D4 against ωB97M-V": {"on_each_member's_sign": {"agree": 3, "disagree": 0}, "on_each_pair's_order": {"agree": 3, "disagree": 0}, "mean_difference": -0.25, "mean_absolute_difference_as_percent_of_the_mean_size": 12.7, "mean_absolute_difference_in_changes_between_members_as_percent_of_their_mean_size": 23.4}, "B2GP-PLYP-D3(BJ) against ωB97M-V": {"on_each_member's_sign": {"agree": 3, "disagree": 0}, "on_each_pair's_order": {"agree": 3, "disagree": 0}, "mean_difference": 0.0167, "mean_absolute_difference_as_percent_of_the_mean_size": 1.9, "mean_absolute_difference_in_changes_between_members_as_percent_of_their_mean_size": 9.0}, "CCSD(T) against ωB97M-V": {"on_each_member's_sign": {"agree": 3, "disagree": 0}, "on_each_pair's_order": {"agree": 3, "disagree": 0}, "mean_difference": -0.0467, "mean_absolute_difference_as_percent_of_the_mean_size": 2.7, "mean_absolute_difference_in_changes_between_members_as_percent_of_their_mean_size": 8.1}}}]}